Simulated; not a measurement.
{"formula": "Rb2Pb2O3", "space_group": "I2_13", "property": "refractive index and optical absorption", "method": {"name": "r²SCAN with spin–orbit coupling, by independent particles, with the shift that would give HSE06's gap without the coupling, and without excitons, local fields or phonons", "program": "dft", "known_error": "In our tests it missed 15 measured gaps of compounds of Tl, Pb or Bi by 0.4 eV on average, mostly too low, and eight refractive indices were 4% too high."}, "notes": ["Each transition is smeared by 0.1 eV, which limits how well an onset is placed.", "The remaining notes are on the crystal's structure and ground state.", "The gap in r²SCAN is typically 20 to 30% too narrow, by our tests.", "With spin–orbit coupling a gap in r²SCAN is usually too narrow, so it needn't be nearer the real one than the gap without."], "caution": "Some of these results are doubtful; see the notes after them.", "structure": {"cell": {"a": 8.766}, "sites": [["Rb", "8a", 0.0157, 0.0157, 0.0157], ["Pb", "8a", 0.2475, 0.2475, 0.2475], ["O", "12b", 0.2724, 0, 0.25]], "relaxed_in": "r²SCAN", "starting_structure": "a calculated one from the Materials Project"}, "values": {"refractive_index_at_long_wavelengths": 2.13, "electronic_permittivity": 4.55, "refractive_index_at_589_nm": 2.36, "abbe_number": null, "onset_of_direct_absorption_at_1_per_μm_eV": 1.99, "onset_above_band_gap_eV": 0.11, "onset_of_direct_absorption_at_10_per_μm_eV": 3.08, "direct_absorption_at_589_nm_per_μm": 1.5, "efficiency_of_an_ideal_solar_cell_0.5_μm_thick_by_direct_absorption_percent": 21.0}, "ground_state": {"method": "r²SCAN", "program": "dft", "energy_above_hull_meV_per_atom": 0, "magnetic_order": "none"}, "notes_on_the_results": {"notes": ["Every transition is moved up by 0.39 eV, which without the coupling would make the least direct gap 2.58 eV, as in HSE06. The coupling narrows r²SCAN's least direct gap by 0.68 eV, to 1.50 eV, which the shift makes 1.90 eV. It narrows r²SCAN's band gap by 0.66 eV, and the same change turns the 2.55 eV in HSE06 into 1.89 eV.", "Up to 9 eV, the mean ε₂, smoothed by 0.1 eV, has peaks of 4.1 at 3.4 eV and 4.9 at 5.0 eV.", "Light of 589 nm lies above the direct gap, so the index there is the real part of a complex one, which we haven't tested and which can change fast with the wavelength. The index rises by 0.1241 from 656 to 486 nm, for an Abbe number of 10.9, which doesn't count, since the crystal absorbs at or near those wavelengths.", "Sunlight (AM1.5G) offers 17.3 mA/cm² above the band gap of 1.89 eV, of which a film 500 nm thick on a mirror, with no reflection at its front, absorbs 14.4. With only the radiative loss of a perfect absorber with that gap, a film's efficiency would be 21.0%.", "Without the coupling, by the same functional and shift, absorption would reach 1 per μm at 2.58 eV, which is 0.03 eV above its band gap of 2.55 eV; the index at 589 nm would be 2.27; a film's efficiency would be 10.4%.", "The remaining notes are on the crystal's structure and ground state.", "Learned potentials relaxed some other structures of this formula and put them higher, and DFT didn't calculate them, so one may still be lower."]}, "run_times": {"this_property": ["HSE06 single point with band energies (14 atoms, 3×3×3 k-mesh, bands at 3 k-points): 18 s on 16 vCPUs (AMD EPYC).", "r²SCAN+SOC single point with band energies (14 atoms, 3×3×3 k-mesh, with a search for the band edges over many further k-points): 7 s on 16 vCPUs (AMD EPYC).", "r²SCAN+SOC single point with independent-particle optics (14 atoms, 4×4×4 k-mesh, 20×20×20 k-mesh for the optics, 254 bands): 12 min on 16 vCPUs (AMD EPYC).", "r²SCAN single point with independent-particle optics (14 atoms, 4×4×4 k-mesh, 20×20×20 k-mesh for the optics, 127 bands): 2.2 min on 16 vCPUs (AMD EPYC).", "r²SCAN single point with independent-particle optics (14 atoms, 4×4×4 k-mesh, 127 bands, k·p interpolation between the k-points): 35 s on 4 vCPUs (AMD EPYC).", "Together these used 4.0 vCPU-hours."]}}